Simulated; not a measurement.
{"film": "amorphous Ga₂O₃", "defect": "an oxygen vacancy", "method": "Plane-wave PAW DFT in VASP 6.6.1, with the potentials In_d, Ga_d_GW, Zn, O and H, at 450 eV, in a periodic amorphous cell of about 72 metal atoms, made self-consistent at the one k-point (¼, ¼, ¼). Each run begins with a rough one in PBEsol, which in a charged cell gives a BRMIX warning, as it starts from neutral atoms. Every run is a single point at a structure that r²SCAN relaxed in our DFT code, in a cell that a learned potential had quenched. A defect's structure is a minimum from a search about one site. It needn't be the lowest there, nor its charge the stable one. The cell has one defect for about 100 O, and a uniform background cancels any charge. Its O are matched to the perfect film's by the least movement, which also names any vacant site, and a distance from the defect is from the nearest of that site and its H. r²SCAN and LAK are meta-GGAs, and HSE06 is a screened hybrid. A shift is a core electron's binding energy, as XPS sees it, less its element's mean in the perfect cell. An initial-state shift has no hole, and is that of the depth of r²SCAN's 1s level, for the metals too. A shift with the hole comes from the cost in total energy of taking an electron from one atom's O 1s, In 3d, Ga 2p or Zn 2p shell and out of the cell, while the valence electrons relax, without spin, and the atoms and the other core electrons are held. That cost less the 1s level's depth is set against its mean over eight O, or two atoms of that metal, drawn at random from the perfect cell, and the difference is added to the initial-state shift. A defect's cell is aligned with the perfect one on the levels of the half of the atoms that lie furthest from the defect. The atoms described are any hydroxyl's O, the nearest metal to any H on metal and, where electrons are trapped, the nearby metal or pair of metals whose spheres gain most s electrons in r²SCAN. Beside an H, those must also match the metals that hold the electrons in our DFT code. If that leaves no O or no metal, the most changed one is added, which is that within 4 Å whose 1s level the defect moves most, up or down. In, Ga and Zn count as bonded to O within 2.65, 2.35 and 2.5 Å, and to H within 2.45, 2.2 and 2.25, and H to O within 1.3.", "film's_making": "The film is modelled by 8 cubic, periodic and stoichiometric cells of 180 atoms, with no surface and no hydrogen of their own. A learned potential cooled each from a melt, at 10 K/ps from 1,900 to 700 K, at no pressure. r²SCAN relaxed the cells to zero pressure, though a cube keeps a shear stress of about 1 GPa, and aged them: it put a vacancy (neutral, and +2) or a proton at each O, or a hydride beside each metal atom, relaxed, undid that and relaxed again, and kept any form that was over 0.04 eV lower with no O–O or metal–metal bond. A wider search can still find lower ones. A sputtered or ALD film isn't made so, and its structure may differ.", "known_errors": "An initial-state shift can have the wrong sign beside a defect: in our first 450 or so defects, r²SCAN's hole added 0.4 to 1.0 eV at a hydroxyl, and took 0.3 to 1.0 eV from a metal with trapped electrons, 0.2 ± 0.1 from a hydride's metal and 0.1 ± 0.2 from an O beside a vacancy. Beside a charged defect that was alone, with no free carriers, the shifts would be roughly 0.2 eV higher for each positive charge and lower for each negative one, which can be 100% of them, and that isn't added. The few drawn atoms leave the zero of the shifts with a hole unsure by about 0.04 eV, or 8% of a shift of 0.5 eV. In five defects' cells, a cutoff of 600 eV or four k-points moved r²SCAN's shifts by at most 0.01 eV, or 2% of their mean size. Between gases, such shifts were within about 5% of those of PySCF with all electrons, though each metal had only two or three gases. No larger cell was tried, and no second code has repeated a film.", "lab_check": "Against hydroxyls' measured O 1s shifts in eight crystalline hydroxides and oxyhydroxides, r²SCAN's were 14% (0.16 eV) off on average, mostly too small, which passes our bar of 25%. LAK's and HSE06's were 12% off. In amorphous InGaZnO₄, ZnGa₂O₄ and ZnAl₂O₄, seven separations of O 1s from a metal's line, less the same in that metal's own oxide, were 92% (0.23 eV) off in r²SCAN, which misses that bar, though the sources themselves scatter by 0.1 to 0.3 eV. The shifts of metal–metal bonds in GaSe and InSe had the right sign and were 33% too small, but are too few for a test. No shift at a vacancy or a hydride was checked.", "series": "XPS shifts: oxygen vacancies in amorphous Ga₂O₃", "cell": {"name": "cell 1, site 80", "atoms_with_no_defect": "Ga72 O108", "side_Å": 12.95, "film's_density_g/cm³": 5.26}, "charge": "+2", "metals_about_the_vacant_site_in_the_perfect_film": "Ga3", "atoms_within_4_Å_of_the_defect_or_described_below,_by_their_numbers_in_this_cell,_xyz_in_Å": "the vacant site: 0.00 0.00 0.00; O 163: -1.22 0.85 -0.24; Ga 5: -0.17 1.44 1.24; Ga 65: 1.19 -1.58 -0.35; O 146: -0.69 -1.92 -0.31; O 135: 0.51 -0.10 2.04; Ga 45: -1.91 -0.75 0.50; O 109: 2.20 -0.06 -0.95; Ga 71: 1.64 1.74 -1.17; O 169: 1.33 2.32 0.55; Ga 18: -1.44 1.35 -2.12; O 81: 0.30 1.87 -2.40; O 119: -2.33 -0.16 2.22; O 95: 1.86 -2.48 1.12; O 167: -1.22 -0.13 -3.29; O 103: -1.47 2.40 2.11; O 124: 1.83 -2.73 -1.64; O 110: -3.65 -1.04 -0.14; Ga 19: -0.07 -0.29 3.80; Ga 39: 2.21 -1.66 2.75; Ga 54: -1.23 -3.58 -1.17", "about_this_form": ["A wider search in r²SCAN has since found a lower form at this site and charge."], "atoms": [{"line": "O 1s of atom 146", "is": "the most changed O within 4 Å", "neighbours_(and_how_many_O_each_metal_has)": "Ga at 1.87 Å (4 O), Ga at 1.91 Å (4 O), Ga at 1.94 Å (4 O)", "from_the_defect_Å": 2.06, "in_the_perfect_film": "Ga at 1.86 Å (4 O), Ga at 1.87 Å (4 O), Ga at 1.89 Å (5 O)", "moved_from_there_Å": 0.57, "initial-state_shift_in_r²SCAN_eV": 0.93, "of_which_the_change_from_the_perfect_film_eV": 0.67, "shift_with_the_hole_eV": {"r²SCAN": 0.8, "LAK": 0.85, "HSE06": 0.83}}, {"line": "Ga 2p of atom 45", "is": "the most changed metal within 4 Å", "neighbours": "O at 1.86, 1.87, 1.88 and 1.90 Å; nearest metal Ga at 2.89 Å", "from_the_defect_Å": 2.11, "in_the_perfect_film": "O at 1.89, 1.89, 1.93, 1.93 and 2.06 Å; nearest metal Ga at 2.89 Å", "moved_from_there_Å": 0.26, "initial-state_shift_in_r²SCAN_eV": 0.6, "of_which_the_change_from_the_perfect_film_eV": 0.39, "shift_with_the_hole_eV": {"r²SCAN": 0.55, "LAK": 0.59, "HSE06": 0.56}}], "other_atoms_within_4_Å": {"columns": "the atom (and its neighbours), its distance from the defect in Å, its initial-state shift in r²SCAN, and the change in that from the perfect film, in eV", "rows": ["O 163 (Ga3) 1.51 0.57 0.33", "Ga 5 (4 O) 1.91 0.34 0.06", "Ga 65 (4 O) 2.01 0.67 0.39", "O 135 (Ga2, was Ga3) 2.11 -0.02 0.21", "O 109 (Ga3) 2.40 0.88 0.47", "Ga 71 (4 O) 2.66 0.17 -0.15", "O 169 (Ga3) 2.73 0.78 0.03", "Ga 18 (5 O, was 4 O) 2.90 -0.05 -0.21", "O 81 (Ga3) 3.06 -0.36 -0.41", "O 119 (Ga3) 3.22 0.05 0.06", "O 95 (Ga3) 3.30 0.59 0.10", "O 167 (Ga3) 3.52 -0.01 -0.43", "O 103 (Ga3) 3.52 0.21 0.01", "O 124 (Ga3) 3.67 0.08 0.08", "O 110 (Ga4, was Ga3) 3.80 0.64 0.35", "Ga 19 (4 O) 3.81 0.08 0.03", "Ga 39 (4 O, was 5 O) 3.90 0.10 0.22", "Ga 54 (4 O) 3.96 0.03 0.22"]}, "initial-state_shifts_in_r²SCAN_of_the_cell's_107_O": {"mean_change_from_the_perfect_film_of_the_12_within_4_Å_eV": 0.12, "greatest_eV": {"here": 0.93, "at_the_same_sites_in_the_perfect_film": 0.75}, "number_over_+0.8_eV": {"here": 2, "at_the_same_sites_in_the_perfect_film": 0}}, "rough_addition_to_the_shifts_beside_the_defect_if_it_were_alone,_with_no_background_or_free_carriers,_as_a_point_charge_in_the_film's_calculated_static_permittivity_eV": 0.47, "mean_seconds_for_one_hole_on_16_vCPUs,_with_the_last_two_starting_from_r²SCAN's_orbitals": {"the start in PBEsol": 256, "r²SCAN": 324, "LAK": 346, "HSE06": 2492}, "run_times": ["r²SCAN ground state, with core levels and field gradients, in VASP, 2 runs (179 to 180 atoms): 483 to 492 s each on 16 vCPUs (AMD EPYC).", "single points with a core hole in r²SCAN, then LAK, then HSE06, in VASP, 2 runs (179 atoms): 3,262 to 3,578 s each on 16 vCPUs (Intel Xeon).", "LAK ground state, with core levels and field gradients, in VASP (179 atoms): 524 s on 16 vCPUs (Intel Xeon).", "HSE06 ground state, with core levels and field gradients, in VASP (179 atoms): 2,812 s on 16 vCPUs (Intel Xeon)."]}